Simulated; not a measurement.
{"formula": "InSnMoO6", "space_group": "P4_2nm", "property": "orbital make-up of the electronic states", "method": {"name": "r²SCAN+U (U = 2.7 eV on Mo), with Löwdin's projections of the states", "program": "our DFT code", "known_error": "In our tests on eleven compounds of Cr to Ni, VASP's U, which acts on other orbitals than our DFT code's, gave the d states 1 to 9 points more of the valence edge, in one made the lowest empty state another band's, and moved the d states' centre up by up to 0.4 eV and the anion's p down by up to 0.6 in the five where those were compared, while another choice of orbitals often changes a share by 10 to 60% of itself."}, "notes": ["Our DFT code projects the states on free atoms' orbitals, made orthogonal by Löwdin's method, and our own script averages over energy, so counts and shares are approximate.", "A shell's centre is the mean energy of the middle 80% of its filled states, over all its element's atoms, and its marks are the means around their 10% and 90% points. Its count includes its share of the bonds, so a formally empty shell has one too.", "What a shell has below the lowest energy that is counted, as in the 2s bands of N, O and F, is left out, so its count can be short.", "Energies are from the valence-band top, and states are counted down to −12 eV, or −17 for In 5s and Sn 5s. A shell may have gaps between its marks, so its centre is a mean and needn't be a level. Weight in a distant band can pull a mark far out, and the centre too.", "The U lowers the filled states of the shell that it acts on and raises the empty ones, so these figures depend on its size.", "The shares of the highest filled and the lowest empty state are means over any states that are degenerate with them. Those within 0.3 eV can differ, since a flatter band nearby can outweigh that state.", "The rest of the states lies in shells that aren't named, such as most elements' outer s, or in no orbital, as between the atoms. Most metals' empty p shells aren't projected on, so their neighbours' counts and shares take in part of that weight.", "These states are calculated without spin–orbit coupling, which would split In 5p and Sn 5p.", "The remaining notes are on the crystal's structure and ground state.", "The gap in r²SCAN+U may be too narrow, but a U on Mo or W can also open a gap in a crystal that is really a metal.", "r²SCAN+U can choose the wrong magnetic order, or give one to a crystal that really has none.", "A U can give moments to a compound with one d electron that really has none, as it does the metal SrVO₃, and VO₂, whose ions really pair."], "caution": "The crystal's structure or ground state is in some doubt; see the notes after the results.", "values": {"filled_shells": {"In 5s": {"electrons_per_atom": 0.5, "centre_eV": -5.46, "lower_mark_eV": -7.0, "upper_mark_eV": -2.2}, "In 5p": {"electrons_per_atom": 0.7, "centre_eV": -3.97, "lower_mark_eV": -5.9, "upper_mark_eV": -1.9}, "Sn 5s": {"electrons_per_atom": 0.6, "centre_eV": -6.91, "lower_mark_eV": -7.6, "upper_mark_eV": -3.5}, "Sn 5p": {"electrons_per_atom": 0.8, "centre_eV": -4.5, "lower_mark_eV": -6.0, "upper_mark_eV": -2.3}, "Mo 4d": {"electrons_per_atom": 3.4, "centre_eV": -3.93, "lower_mark_eV": -6.3, "upper_mark_eV": -0.4}, "O 2p": {"electrons_per_atom": 4.9, "centre_eV": -2.94, "lower_mark_eV": -5.8, "upper_mark_eV": -1.2}}, "shares_within_0.3_eV_of_the_valence_band_top_percent": {"Mo 4d": 50, "O 2p": 40, "In 5s": 2, "Sn 5s": 2, "Sn 5p": 2, "In 5p": 1, "the rest": 3}, "shares_within_0.3_eV_of_the_conduction_band_bottom_percent": {"Mo 4d": 63, "O 2p": 24, "Sn 5p": 2, "In 5p": 2, "In 5s": 2, "Sn 5s": 2, "the rest": 4}, "shares_of_the_highest_filled_state_percent": {"O 2p": 47, "Mo 4d": 44, "In 5s": 2, "Sn 5s": 2, "Sn 5p": 1, "In 5p": 1, "the rest": 3}, "shares_of_the_lowest_empty_state_percent": {"Mo 4d": 65, "O 2p": 20, "In 5p": 4, "Sn 5p": 3, "In 5s": 3, "Sn 5s": 2, "the rest": 4}}, "structure": {"cell": {"a": 4.729, "c": 9.691}, "sites": [["In", "2a", 0, 0, 0], ["Sn", "2a", 0, 0, 0.3337], ["Mo", "2a", 0, 0, 0.666], ["O", "4c", 0.1852, 0.1852, 0.5061], ["O", "4c", 0.1961, 0.1961, 0.8237], ["O", "4c", 0.2116, 0.2116, 0.1742]], "relaxed_in": "r²SCAN+U (U = 2.7 eV on Mo)", "starting_structure": "a calculated one from the Alexandria database"}, "ground_state": {"method": "r²SCAN+U", "program": "our DFT code", "energy_above_hull_meV_per_atom": 18, "magnetic_order": "antiferromagnetic"}, "notes_on_the_results": {"notes": ["The remaining notes are on the crystal's structure and ground state.", "The electrons with a U may settle in several states, and this is the lowest that a search found in this cell."]}, "run_times": {"this_property": ["Our DFT code, r²SCAN+U single point with density of states (18 atoms, 108 k-points, 864-point k-mesh for the density of states, spin-polarised): 88 s on 16 vCPUs (AMD EPYC)."]}}